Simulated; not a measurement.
{"formula": "B2SeS2", "space_group": "I4_1md", "property": "band gap", "method": {"name": "HSE06, without phonons or spin–orbit coupling, but for the values that name the coupling", "program": "dft", "known_error": "In our tests on 150 semiconductors to which it gave 1 to 4 eV, HSE06 missed the measured gap by 0.3 eV on average, and was up to about 1 eV too narrow in ionic ones."}, "values": {"band_gap_eV": 3.0, "gap_type": "direct", "valence_top_at": "Γ", "conduction_bottom_at": "Γ", "least_direct_gap_eV": 3.0, "band_gap_with_spin_orbit_eV": 2.95}, "structure": {"cell": {"a": 6.008, "c": 8.811}, "sites": [["B", "8b", 0, 0.2235, 0], ["Se", "4a", 0, 0, 0.6168], ["S", "8b", 0, 0.2641, 0.2163]], "relaxed_in": "r²SCAN", "starting_structure": "a calculated one from the Alexandria database"}, "ground_state": {"method": "r²SCAN", "program": "dft", "energy_above_hull_meV_per_atom": 59, "band_gap_eV": 2.39, "magnetic_order": "none"}, "notes_on_the_results": {"notes": ["The gap with spin–orbit coupling is HSE06's, less the 0.05 eV that the coupling takes from the gap in r²SCAN on this structure."]}, "run_times": {"this_property": ["HSE06 single point with band energies (10 atoms, 75 k-points, bands at 2 k-points): 22 s on 16 vCPUs (AMD EPYC).", "r²SCAN+SOC single point with band energies (10 atoms, 75 k-points, with a search for the band edges over many further k-points): 19 s on 16 vCPUs (AMD EPYC).", "Together these used 11 vCPU-minutes.", "Of these, the runs added for a study of the band edges with spin–orbit coupling (methods run: r²SCAN+SOC) used 5.1 vCPU-minutes.", "A calculation may also rest on runs that weren't added for it."]}}